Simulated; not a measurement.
{"formula": "KInGe", "space_group": "P4/nmm", "property": "Bader charges", "method": {"name": "r²SCAN, with Bader's analysis of the density", "program": "our DFT code", "known_error": "In our tests on over 100 crystals, our DFT code's and VASP's mean charges of an element differed by 0.01 e in the median, and by about 0.3 e at most, in perchlorates, where our DFT code's match a calculation with all the electrons."}, "notes": ["A Bader charge is not an oxidation state: in a salt it's usually smaller, and in an alloy it also counts how the atoms share the space.", "Our own script averages the atoms' charges, and gives any maximum of the density on a bond between two like atoms of a non-metal or metalloid to those atoms.", "Electrons between the atoms, as in an electride, count as an atom's unless the density has a maximum there."], "values": {"mean_charges_e": {"K": 0.74, "In": 0.21, "Ge": -0.95}, "mean_basin_volumes_Å3": {"K": 24.1, "In": 24.9, "Ge": 38.6}}, "structure": {"origin_choice": 2, "cell": {"a": 4.612, "c": 8.24}, "sites": [["K", "2c", 0.25, 0.25, 0.3473], ["In", "2a", 0.75, 0.25, 0], ["Ge", "2c", 0.25, 0.25, 0.7939]], "relaxed_in": "r²SCAN", "starting_structure": "a calculated one from the Alexandria database"}, "ground_state": {"method": "r²SCAN", "program": "our DFT code", "energy_above_hull_meV_per_atom": 16, "magnetic_order": "none"}, "run_times": {"this_property": ["Our DFT code, r²SCAN single point with Bader charges (6 atoms, 486 k-points): 27 s on 4 vCPUs (Intel Xeon)."]}}